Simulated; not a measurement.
{"formula": "TiSnF6", "space_group": "P2/c", "property": "spin–orbit splittings at the band edges", "method": {"name": "r²SCAN with spin–orbit coupling", "program": "dft", "known_error": "In our tests on 11 semiconductors with no atom heavier than tellurium, r²SCAN's split-off energies were typically 5% under the measured ones (in Carrier and Wei, arXiv:cond-mat/0403409), while its gaps are usually too narrow, and its spin splittings have had only one test against measurement (Sakano et al., arXiv:1205.3005)."}, "notes": ["The bands, and so the gap, were made self-consistent with spin–orbit coupling, with no atom moved.", "The crystal has an inversion, which with time reversal keeps every level twofold, so no band's spins are split.", "Coordinates of k are in the reciprocal axes of the conventional cell.", "The remaining notes are on the crystal's structure and ground state.", "The gap of a halide in r²SCAN+rVV10 is typically 25 to 35% too narrow, by our tests."], "caution": "The crystal's structure or ground state is in some doubt; see the notes after the results.", "values": {"r²SCAN_gap_without_the_coupling_eV": 3.26, "r²SCAN_gap_with_the_coupling_eV": 3.25, "valence_top_at": "zone-boundary point k = (0, 0.5, 0)", "conduction_bottom_at": "zone-boundary point k = (0, 0.5, 0)", "valence_spin_splitting_meV": 0, "valence_spin_splitting_coefficient_α_eV_Å": 0, "conduction_spin_splitting_meV": 0, "conduction_spin_splitting_coefficient_α_eV_Å": 0}, "structure": {"cell": {"a": 6.61, "b": 5.422, "c": 9.391, "beta": 133.08}, "sites": [["Ti", "2e", 0, 0.0433, 0.25], ["Sn", "2f", 0.5, 0.3472, 0.25], ["F", "4g", 0.1638, 0.2719, 0.4401], ["F", "4g", 0.1715, 0.2149, 0.938], ["F", "4g", 0.3102, 0.0434, 0.2719]], "relaxed_in": "r²SCAN+rVV10", "starting_structure": "a guess, made by putting other elements into another crystal's structure, and relaxing or resizing it with learned potentials"}, "ground_state": {"method": "r²SCAN+rVV10", "program": "dft", "energy_above_hull_meV_per_atom": 31, "magnetic_order": "none"}, "notes_on_the_results": {"notes": ["Without the coupling, neither edge is a threefold level that lies clear of the other bands, so no split-off energy is given.", "The remaining notes are on the crystal's structure and ground state.", "The crystal lies 31 meV per atom above another structure of this formula, one from our own calculations in space group P-1."]}, "run_times": {"this_property": ["r²SCAN single point (16 atoms, 48 k-points): 9 s on 4 vCPUs (Intel Xeon).", "r²SCAN single point (16 atoms, 160 k-points): 6 s on 16 vCPUs (AMD EPYC).", "r²SCAN single point with band energies (16 atoms, 48 k-points, bands at 96 k-points): 7 s on 16 vCPUs (AMD EPYC).", "r²SCAN single point with band energies (16 atoms, 48 k-points, bands at 22 k-points): 13 s on 4 vCPUs (Intel Xeon).", "r²SCAN+SOC single point with band energies (16 atoms, 48 k-points, with a search for the band edges over many further k-points): 12 s on 16 vCPUs (AMD EPYC).", "Together these used 8.1 vCPU-minutes."]}}